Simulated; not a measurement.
{"formula": "Fe2CoSi", "space_group": "F-43m", "property": "magnetic order and moments", "units": {"net spin moment": "μB per formula unit", "spin moment of Fe": "μB", "spin moment of Co": "μB"}, "notes": ["An atom's calculated moment is the spin within a sphere whose radius is about 0.4 of its shortest bond. That isn't what is measured: in an ionic crystal it leaves out part of the ion's spin, a tenth in one test. So no difference from a measured moment is worked out.", "A ground state's magnetic order is among collinear orders.", "A ground state's net spin moment is of the spins alone.", "A ground state's spin moment of Fe is of the spin within an atomic sphere.", "A ground state's spin moment of Co is of the spin within an atomic sphere.", "A hybrid's magnetic order is among a few collinear orders from r²SCAN's search.", "The starting structure is a calculated one from the Materials Project, with 4 atoms in the primitive cell.", "Each ground state has the lowest of a few collinear magnetic orders, which needn't be the real crystal's.", "A method without structure_from relaxed the crystal itself. Its time sums all of its runs on this crystal, with any search of magnetic orders. A method with structure_from starts from that ground state, whose runs its time leaves out, and so does one with relaxed_again_from, which then relaxes the crystal by its own method. Runs on elements and free atoms, which many crystals share, are mostly left out too. Machines differ, so like runs' times can differ severalfold. K-points are counted before symmetry."], "calculated": {"the local density approximation": [{"method": "LDA", "program": "our DFT code", "values": {"magnetic order": "ferromagnetic", "net spin moment": 4.69, "spin moment of Fe": 2.48, "spin moment of Co": 1.0}, "vCPU_hours": 0.66, "longest_run": "Our DFT code, LDA single point (8 atoms, 512 k-points, spin-polarised, light settings): 60 s on 4 vCPUs (AMD EPYC)"}], "GGAs": [{"method": "AM05", "program": "VASP 6.6.1", "values": {"magnetic order": "ferromagnetic", "net spin moment": 4.83, "spin moment of Fe": 2.58, "spin moment of Co": 1.02}}, {"method": "BLYP", "program": "our DFT code", "values": {"magnetic order": "ferromagnetic", "net spin moment": 4.98, "spin moment of Fe": 2.64, "spin moment of Co": 1.05}, "vCPU_hours": 0.94, "longest_run": "Our DFT code, BLYP single point (8 atoms, 432 k-points, spin-polarised, light settings): 2.6 min on 4 vCPUs (AMD EPYC)"}, {"method": "PBE", "program": "VASP 6.6.1", "values": {"magnetic order": "ferromagnetic", "net spin moment": 4.96, "spin moment of Fe": 2.64, "spin moment of Co": 1.06}}, {"method": "PBE", "program": "our DFT code", "values": {"magnetic order": "ferromagnetic", "net spin moment": 4.96, "spin moment of Fe": 2.64, "spin moment of Co": 1.06}, "vCPU_hours": 0.87, "longest_run": "Our DFT code, PBE single point (8 atoms, 512 k-points, spin-polarised, light settings): 3.5 min on 4 vCPUs (AMD EPYC)"}, {"method": "PBEsol", "program": "our DFT code", "values": {"magnetic order": "ferromagnetic", "net spin moment": 4.88, "spin moment of Fe": 2.59, "spin moment of Co": 1.04}, "vCPU_hours": 0.57, "longest_run": "Our DFT code, PBEsol single point (4 atoms, 9×9×9 k-mesh, spin-polarised, light settings): 72 s on 4 vCPUs (AMD EPYC)"}, {"method": "PBEsol", "program": "VASP 6.6.1", "values": {"magnetic order": "ferromagnetic", "net spin moment": 4.88, "spin moment of Fe": 2.59, "spin moment of Co": 1.04}}, {"method": "revPBE", "program": "our DFT code", "values": {"magnetic order": "ferromagnetic", "net spin moment": 5.0, "spin moment of Fe": 2.67, "spin moment of Co": 1.07}, "vCPU_hours": 0.9, "longest_run": "Our DFT code, revPBE single point (8 atoms, 512 k-points, spin-polarised, light settings): 2.4 min on 4 vCPUs (AMD EPYC)"}, {"method": "RPBE", "program": "our DFT code", "values": {"magnetic order": "ferromagnetic", "net spin moment": 5.01, "spin moment of Fe": 2.69, "spin moment of Co": 1.07}, "vCPU_hours": 1.0, "longest_run": "Our DFT code, RPBE single point (8 atoms, 512 k-points, spin-polarised, light settings): 3.9 min on 4 vCPUs (AMD EPYC)"}], "GGAs with dispersion forces": [{"method": "BEEF-vdW", "program": "VASP 6.6.1", "values": {"magnetic order": "ferromagnetic", "net spin moment": 5.03, "spin moment of Fe": 2.7, "spin moment of Co": 1.08}}, {"method": "optB86b-vdW", "program": "VASP 6.6.1", "values": {"magnetic order": "ferromagnetic", "net spin moment": 4.92, "spin moment of Fe": 2.63, "spin moment of Co": 1.04}}, {"method": "optB88-vdW", "program": "VASP 6.6.1", "values": {"magnetic order": "ferromagnetic", "net spin moment": 4.95, "spin moment of Fe": 2.63, "spin moment of Co": 1.04}}, {"method": "PBE+D3", "program": "our DFT code", "values": {"magnetic order": "ferromagnetic", "net spin moment": 4.92, "spin moment of Fe": 2.61, "spin moment of Co": 1.06}, "vCPU_hours": 0.93, "longest_run": "Our DFT code, PBE+D3 single point (8 atoms, 512 k-points, spin-polarised, light settings): 2.0 min on 4 vCPUs (AMD EPYC)"}, {"method": "rev-vdW-DF2", "program": "VASP 6.6.1", "values": {"magnetic order": "ferromagnetic", "net spin moment": 4.91, "spin moment of Fe": 2.62, "spin moment of Co": 1.04}}, {"method": "revPBE+D3", "program": "our DFT code", "values": {"magnetic order": "ferromagnetic", "net spin moment": 4.93, "spin moment of Fe": 2.62, "spin moment of Co": 1.07}, "vCPU_hours": 0.84, "longest_run": "Our DFT code, revPBE+D3 single point (8 atoms, 512 k-points, spin-polarised, light settings): 92 s on 4 vCPUs (AMD EPYC)"}, {"method": "rVV10", "program": "VASP 6.6.1", "values": {"magnetic order": "ferromagnetic", "net spin moment": 4.95, "spin moment of Fe": 2.6, "spin moment of Co": 1.08}}, {"method": "vdW-DF-cx", "program": "VASP 6.6.1", "values": {"magnetic order": "ferromagnetic", "net spin moment": 4.9, "spin moment of Fe": 2.62, "spin moment of Co": 1.04}}, {"method": "vdW-DF2", "program": "VASP 6.6.1", "values": {"magnetic order": "ferromagnetic", "net spin moment": 4.99, "spin moment of Fe": 2.63, "spin moment of Co": 1.07}}, {"method": "vdW-DF3-opt2", "program": "VASP 6.6.1", "values": {"magnetic order": "ferromagnetic", "net spin moment": 4.9, "spin moment of Fe": 2.61, "spin moment of Co": 1.04}}], "meta-GGAs": [{"method": "LAK", "program": "VASP 6.6.1", "values": {"magnetic order": "ferromagnetic", "net spin moment": 6.27, "spin moment of Fe": 2.97, "spin moment of Co": 1.6}}, {"method": "MS2", "program": "VASP 6.6.1", "notes": ["In our tests on magnetic metals, MS2's runs in VASP on one structure settled in states up to 0.17 eV per atom apart."], "values": {"magnetic order": "ferromagnetic", "net spin moment": 5.0, "spin moment of Fe": 2.62, "spin moment of Co": 1.17}}, {"method": "OFR2", "program": "VASP 6.6.1", "values": {"magnetic order": "ferromagnetic", "net spin moment": 5.0, "spin moment of Fe": 2.67, "spin moment of Co": 1.1}}, {"method": "revTPSS", "program": "VASP 6.6.1", "values": {"magnetic order": "ferromagnetic", "net spin moment": 4.98, "spin moment of Fe": 2.65, "spin moment of Co": 1.08}}, {"method": "r²SCAN", "program": "our DFT code", "notes": ["In our tests r²SCAN made most magnetic metals' net moments too large, a few by over half. A weak moment can be several times too large, and even a large one may not be real."], "values": {"magnetic order": "ferromagnetic", "net spin moment": 5.25, "spin moment of Fe": 2.81, "spin moment of Co": 1.2}, "vCPU_hours": 2.4, "H100_GPU_hours": 0.0034, "longest_run": "Our DFT code, r²SCAN single point (8 atoms, 512 k-points, spin-polarised, light settings): 6.5 min on 4 vCPUs (Intel Xeon 6975P-C)"}, {"method": "r²SCAN", "program": "VASP 6.6.1", "notes": ["In our tests r²SCAN made most magnetic metals' net moments too large, a few by over half. A weak moment can be several times too large, and even a large one may not be real."], "values": {"magnetic order": "ferromagnetic", "net spin moment": 5.23, "spin moment of Fe": 2.81, "spin moment of Co": 1.2}}, {"method": "r²SCAN+D3", "program": "our DFT code", "notes": ["In our tests, without D3, r²SCAN made most magnetic metals' net moments too large, a few by over half. A weak moment can be several times too large, and even a large one may not be real."], "values": {"magnetic order": "ferromagnetic", "net spin moment": 5.16, "spin moment of Fe": 2.8, "spin moment of Co": 1.18}, "vCPU_hours": 2.4, "longest_run": "Our DFT code, r²SCAN+D3 single point (8 atoms, 512 k-points, spin-polarised, light settings): 5.4 min on 4 vCPUs (AMD EPYC)"}, {"method": "r²SCAN+D4", "program": "our DFT code", "notes": ["In our tests, without D4, r²SCAN made most magnetic metals' net moments too large, a few by over half. A weak moment can be several times too large, and even a large one may not be real."], "values": {"magnetic order": "ferromagnetic", "net spin moment": 5.19, "spin moment of Fe": 2.8, "spin moment of Co": 1.18}, "vCPU_hours": 2.3, "longest_run": "Our DFT code, r²SCAN+D4 single point (8 atoms, 512 k-points, spin-polarised, light settings): 5.9 min on 4 vCPUs (AMD EPYC)"}, {"method": "r²SCAN+rVV10", "program": "our DFT code", "notes": ["In our tests, without rVV10, r²SCAN made most magnetic metals' net moments too large, a few by over half. A weak moment can be several times too large, and even a large one may not be real."], "values": {"magnetic order": "ferromagnetic", "net spin moment": 5.2, "spin moment of Fe": 2.81, "spin moment of Co": 1.19}, "vCPU_hours": 2.6, "longest_run": "Our DFT code, r²SCAN+rVV10 single point, with its SCF unconverged (8 atoms, 512 k-points, spin-polarised, light settings): 6.3 min on 4 vCPUs (AMD EPYC)"}], "hybrid functionals": [{"method": "B3LYP", "program": "our DFT code", "qualified_as": {"magnetic order": "undecided", "net spin moment": "in its own antiferromagnetic order"}, "notes": ["In a magnetic alloy or element, B3LYP has several states of the d orbitals, and one of lower symmetry may lie below this one. In our tests in HSE06 one did in four of eight such metals, by 0.04 to 0.21 eV per atom. Opposed spins can themselves lower the symmetry and reach such a state, so the difference between the two orders may be off by as much."], "values": {"magnetic order": "antiferromagnetic", "net spin moment": 0.0, "spin moment of Fe": 2.98, "spin moment of Co": 1.57}, "vCPU_hours": 16, "H100_GPU_hours": 0.0034, "longest_run": "Our DFT code, B3LYP relaxation (8 atoms, 256 k-points, spin-polarised, 7 steps): 31 min on 16 vCPUs (Intel Xeon)"}, {"method": "HSE06", "program": "our DFT code", "qualified_as": {"magnetic order": "undecided", "net spin moment": "in its own antiferromagnetic order"}, "notes": ["In a magnetic alloy or element, HSE06 has several states of the d orbitals, and one of lower symmetry may lie below this one. In our tests in HSE06 one did in four of eight such metals, by 0.04 to 0.21 eV per atom. Opposed spins can themselves lower the symmetry and reach such a state, so the difference between the two orders may be off by as much."], "values": {"magnetic order": "antiferromagnetic", "net spin moment": 0.0, "spin moment of Fe": 3.09, "spin moment of Co": 1.67}, "vCPU_hours": 10, "H100_GPU_hours": 0.0034, "longest_run": "Our DFT code, HSE06 relaxation (8 atoms, 256 k-points, spin-polarised, 7 steps): 12 min on 16 vCPUs (AMD EPYC)"}, {"method": "HSE06+D3", "program": "our DFT code", "qualified_as": {"magnetic order": "undecided"}, "notes": ["In a magnetic alloy or element, HSE06+D3 has several states of the d orbitals, and one of lower symmetry may lie below this one. In our tests in HSE06 one did in four of eight such metals, by 0.04 to 0.21 eV per atom. Opposed spins can themselves lower the symmetry and reach such a state, so the difference between the two orders may be off by as much."], "values": {"magnetic order": "ferromagnetic", "net spin moment": 6.07, "spin moment of Fe": 3.0, "spin moment of Co": 1.49}, "vCPU_hours": 7.9, "longest_run": "Our DFT code, HSE06+D3 relaxation (8 atoms, 256 k-points, spin-polarised, 5 steps): 7.3 min on 16 vCPUs (AMD EPYC)"}, {"method": "HSEsol", "program": "our DFT code", "notes": ["In a magnetic alloy or element, HSEsol has several states of the d orbitals, and one of lower symmetry may lie below this one. In our tests in HSE06 one did in four of eight such metals, by 0.04 to 0.21 eV per atom. Opposed spins can themselves lower the symmetry and reach such a state, so the difference between the two orders may be off by as much."], "values": {"magnetic order": "ferromagnetic", "net spin moment": 6.1, "spin moment of Fe": 3.0, "spin moment of Co": 1.49}, "vCPU_hours": 7.4, "H100_GPU_hours": 0.0034, "longest_run": "Our DFT code, HSEsol relaxation (8 atoms, 256 k-points, spin-polarised, 5 steps): 11 min on 16 vCPUs (AMD EPYC)"}, {"method": "PBE0", "program": "our DFT code", "qualified_as": {"net spin moment": "in its own antiferromagnetic order"}, "notes": ["In a magnetic alloy or element, PBE0 has several states of the d orbitals, and one of lower symmetry may lie below this one. In our tests in HSE06 one did in four of eight such metals, by 0.04 to 0.21 eV per atom. Opposed spins can themselves lower the symmetry and reach such a state, so the difference between the two orders may be off by as much."], "values": {"magnetic order": "antiferromagnetic", "net spin moment": 0.0, "spin moment of Fe": 3.08, "spin moment of Co": 1.67}, "vCPU_hours": 19, "H100_GPU_hours": 0.0034, "longest_run": "Our DFT code, PBE0 relaxation (8 atoms, 256 k-points, spin-polarised, 7 steps): 25 min on 16 vCPUs (Intel Xeon)"}, {"method": "r²SCAN0", "program": "our DFT code", "qualified_as": {"net spin moment": "in its own antiferromagnetic order"}, "notes": ["In a magnetic alloy or element, r²SCAN0 has several states of the d orbitals, and one of lower symmetry may lie below this one. In our tests in HSE06 one did in four of eight such metals, by 0.04 to 0.21 eV per atom. Opposed spins can themselves lower the symmetry and reach such a state, so the difference between the two orders may be off by as much."], "values": {"magnetic order": "antiferromagnetic", "net spin moment": 0.0, "spin moment of Fe": 3.18, "spin moment of Co": 1.8}, "vCPU_hours": 10, "H100_GPU_hours": 0.0034, "longest_run": "Our DFT code, r²SCAN0 relaxation (8 atoms, 256 k-points, spin-polarised, 7 steps): 13 min on 16 vCPUs (AMD EPYC)"}, {"method": "r²SCANh", "program": "our DFT code", "qualified_as": {"magnetic order": "its energy against the other sort of order wasn't established"}, "values": {"magnetic order": "ferromagnetic", "net spin moment": 5.86, "spin moment of Fe": 2.96, "spin moment of Co": 1.42}, "vCPU_hours": 8.3, "H100_GPU_hours": 0.0034, "longest_run": "Our DFT code, r²SCANh relaxation (8 atoms, 256 k-points, spin-polarised, 5 steps): 9.2 min on 16 vCPUs (AMD EPYC)"}]}, "without_a_value": [{"methods": ["r²SCAN in ABINIT"], "why": "It gave no result. The electrons did not reach self-consistency."}, {"methods": ["PBE+U in our DFT code"], "why": "Our set-up doesn't run it: PBE+U's Hubbard U and elements' energies were fitted to oxides, and don't hold in an alloy."}, {"methods": ["SCAN in VASP"], "why": "Our set-up doesn't run it."}, {"methods": ["r²SCAN-L in VASP"], "why": "It gave no result. The electrons settled in another state when the bands were calculated."}]}